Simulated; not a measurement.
{"formula": "Bi3SbS6", "space_group": "P2_1/m", "property": "Bader charges", "method": {"name": "r²SCAN+rVV10, with Bader's analysis of the density", "program": "our DFT code", "known_error": "In our tests on over 100 crystals, our DFT code's and VASP's mean charges of an element differed by 0.01 e in the median, and by about 0.3 e at most, in perchlorates, where our DFT code's match a calculation with all the electrons."}, "notes": ["Sites are numbered by element in the order of the structure's list, and are given only where an element's atoms differ by 0.05 e or more.", "A Bader charge is not an oxidation state: in a salt it's usually smaller, and in an alloy it also counts how the atoms share the space.", "Our own script averages the atoms' charges, and gives any maximum of the density on a bond between two like atoms of a non-metal or metalloid to those atoms.", "The values leave out spin–orbit coupling.", "The remaining notes are on the crystal's structure and ground state.", "Without spin–orbit coupling, the gap in r²SCAN+rVV10 of a compound of Pb, Bi or Po can be far wider than the real one, as it is in PbTe and Bi₂Te₃.", "With spin–orbit coupling a gap in r²SCAN+rVV10 is usually too narrow, so it needn't be nearer the real one than the gap without."], "values": {"mean_charges_e": {"Bi": 1.36, "Sb": 1.29, "S": -0.89}, "charges_of_unlike_sites_e": {"Bi1": 1.31, "Bi2": 1.37, "Bi3": 1.39, "S1": -0.87, "S2": -0.87, "S3": -0.94, "S4": -0.95, "S5": -0.86, "S6": -0.86}, "mean_basin_volumes_Å3": {"Bi": 22.4, "Sb": 22.3, "S": 28.3}}, "structure": {"cell": {"a": 11.701, "b": 3.963, "c": 11.74, "beta": 107.54}, "sites": [["Bi", "2e", 0.038, 0.25, 0.335], ["Bi", "2e", 0.4246, 0.25, 0.8485], ["Bi", "2e", 0.6555, 0.25, 0.5709], ["Sb", "2e", 0.8138, 0.25, 0.0154], ["S", "2e", 0.0435, 0.25, 0.8897], ["S", "2e", 0.2296, 0.25, 0.2638], ["S", "2e", 0.3933, 0.25, 0.0676], ["S", "2e", 0.4299, 0.25, 0.6043], ["S", "2e", 0.7494, 0.25, 0.2006], ["S", "2e", 0.8746, 0.25, 0.5114]], "relaxed_in": "r²SCAN+rVV10", "starting_structure": "a calculated one from the Alexandria database"}, "ground_state": {"method": "r²SCAN+rVV10", "program": "our DFT code", "energy_above_hull_meV_per_atom": 32, "magnetic_order": "none"}, "run_times": {"this_property": ["Our DFT code, r²SCAN+rVV10 single point with Bader charges (20 atoms, 84 k-points): 13 s on 16 vCPUs (AMD EPYC)."]}}